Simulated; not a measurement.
{"material": "amorphous Al₂Mg₂O₅ on monolayer MoSe₂", "family": "amorphous insulators on monolayer channels", "design": {"channel": "MoSe2", "host": "Mg", "guest": "Al", "share": 0.5, "nitrogen": 0}, "what": "one periodic stack of amorphous Al₂Mg₂O₅ and monolayer MoSe₂, with two interfaces", "formula": "Al34Mg34Mo12H8O89Se24", "method": "A stack is periodic, with one perfect trigonal prismatic sheet of 12 formula units between the two faces of a film of the insulator. The film was melted and quenched alone by the learned potential PET-MAD, with every mass set to 25 u, and four hydrogens on each face, which extra anions balance (two H₂O in an oxide). Restraints kept it within 21 Å, the anions apart, and each hydrogen on an anion near its face. That potential, with D3's dispersion, laid the sheet on the film and set the stack's height. Then r²SCAN+rVV10 relaxed its atoms for up to about eight steps at Γ, and r²SCAN at one other k-point lined up the sheet and the film's middle by the potentials at their atoms. The insulator's edges are medians over 6 cells of the glass alone, which PET-MAD quenched and r²SCAN relaxed. They are from PBE0 with 1/ε∞ of exact exchange, in one snapshot of PET-MAD's zero-point and 300 K vibrations. The sheet is cut from the 2H crystal, as r²SCAN+rVV10 relaxes that. Its edges are the free sheet's in HSE06, each moved as spin–orbit coupling moves r²SCAN's. The code is our DFT code, but for the crystal, the spin–orbit shifts and the glass's ε∞, which are VASP's.", "check_against_measurements": {"summary": "This method failed its check, against 20 barriers for holes by photoemission on MoS₂ and WS₂ of one or more layers. A change of insulator was 1.31 eV off (root mean square), where 0.5 was allowed and predicting no change gives 1.28. The values were 1.0 eV off, and the worst, one each of TiO₂ and ZnO, 2.5 eV. Three changes of channel on silica were 0.95 eV off, against 0.57. Six conduction edges by internal photoemission were from 0.4 eV too low to 1.4 eV too high. These figures are from before hydrogen was tethered to the anions in the melt. The channel's gap, which the barrier for electrons subtracts, is unchecked, as are the density, the permittivity and the bonds.", "properties": {}}, "caveats": ["The barriers rest on the dipoles of the film's faces, which the potential and the assumed amount of hydrogen set, and the standard errors leave that out. The potential feels no long-range field, and nothing keeps a film unpolarised. So a stack's barriers are for the film's middle, between faces whose own can differ by 2 eV. An insulator that is grown on a sheet may meet it quite differently, and its screening of the sheet's gap isn't included.", "A stack has a gap if r²SCAN gives it over 0.3 eV at its one k-point. The others are averaged in, and the mean is unsound if they are the majority.", "By our own rule, a cell is partly crystallised if its cations' strongest Bragg peak is over half a perfect crystal's. Glassy ones have 0.15 to 0.4 of it, and some lie between.", "The hybrid's gaps of these glasses can miss those of real films by about 2 eV either way. Silica's is 9.9 eV against a measured 8.9 (Afanas'ev and Stesmans, 2000).", "The quick quench leaves defects in some films, such as molecules of water, or silicon with under four anions."], "this_stack": {"electron_barrier_ev": 2.253, "hole_barrier_ev": 2.54, "r2scan_gap_at_one_k_point_ev": 1.927}, "mean_of_all_stacks": {"electron_barrier_ev": 2.383, "hole_barrier_ev": 2.412, "percent_with_a_gap": 100.0}, "partly_crystallised": false, "strongest_bragg_peak_of_the_cations": 0.194, "closest_pair_across_without_hydrogen": {"atoms": "Se–O", "angstrom": 3.05}, "hydrogens_on_no_anion": 0, "oxygens_with_two_or_more_hydrogens": 0, "quench_ps": 14.7, "structure_from_learned_potential": {"lattice_angstrom": [[11.46, 0.0, 0.0], [-5.73, 9.924, 0.0], [0.0, 0.0, 25.478]], "sites_fractional": [["Mo", 0.1543, 0.6506, 0.0684], ["Se", 0.8199, 0.317, 0.0038], ["Se", 0.8206, 0.318, 0.1337], ["Mo", 0.3209, 0.9843, 0.0685], ["Se", 0.9877, 0.6503, 0.0031], ["Se", 0.9871, 0.6507, 0.1329], ["Mo", 0.1518, 0.15, 0.0687], ["Se", 0.82, 0.8173, 0.0034], ["Se", 0.819, 0.8151, 0.1318], ["Mo", 0.3191, 0.4848, 0.0694], ["Se", 0.9871, 0.1514, 0.0034], ["Se", 0.9867, 0.1529, 0.1329], ["Mo", 0.4882, 0.8183, 0.0688], ["Se", 0.1546, 0.4846, 0.0034], ["Se", 0.1529, 0.4847, 0.1341], ["Mo", 0.4878, 0.3166, 0.0693], ["Se", 0.1542, 0.9845, 0.0032], ["Se", 0.1528, 0.9844, 0.1329], ["Mo", 0.6521, 0.6493, 0.0681], ["Se", 0.3202, 0.3168, 0.0057], ["Se", 0.3193, 0.3168, 0.134], ["Mo", 0.8203, 0.9849, 0.0683], ["Se", 0.4846, 0.6502, 0.0043], ["Se", 0.4875, 0.6511, 0.1339], ["Mo", 0.654, 0.1507, 0.069], ["Se", 0.3213, 0.8181, 0.0035], ["Se", 0.3219, 0.8181, 0.1329], ["Mo", 0.8208, 0.4838, 0.0683], ["Se", 0.4873, 0.1505, 0.004], ["Se", 0.4871, 0.1502, 0.1341], ["Mo", 0.9875, 0.817, 0.0679], ["Se", 0.6525, 0.4824, 0.0038], ["Se", 0.6542, 0.4843, 0.1336], ["Mo", 0.9873, 0.3191, 0.0684], ["Se", 0.6538, 0.9846, 0.0035], ["Se", 0.6552, 0.985, 0.1339], ["O", 0.7277, 0.1382, 0.6989], ["O", 0.4915, 0.4753, 0.406], ["O", 0.0366, 0.2519, 0.3297], ["Mg", 0.6761, 0.3018, 0.8467], ["O", 0.4166, 0.0684, 0.5446], ["O", 0.8557, 0.3952, 0.8717], ["O", 0.822, 0.5215, 0.6961], ["Al", 0.7497, 0.6455, 0.3167], ["O", 0.0516, 0.4796, 0.2842], ["Al", 0.8315, 0.0716, 0.4792], ["Mg", 0.951, 0.5554, 0.3156], ["O", 0.9139, 0.4437, 0.4539], ["O", 0.2237, 0.0912, 0.6889], ["O", 0.0987, 0.2625, 0.814], ["O", 0.4994, 0.4117, 0.7155], ["O", 0.2932, 0.9793, 0.8506], ["O", 0.6426, 0.7658, 0.7897], ["O", 0.9584, 0.9808, 0.2328], ["Mg", 0.2198, 0.5151, 0.3202], ["O", 0.5802, 0.2939, 0.6389], ["O", 0.1079, 0.3245, 0.5981], ["Al", 0.6772, 0.1365, 0.7727], ["Al", 0.7746, 0.455, 0.4733], ["O", 0.4998, 0.9057, 0.3081], ["Al", 0.9357, 0.3124, 0.2988], ["O", 0.0446, 0.4944, 0.7814], ["Al", 0.6571, 0.3127, 0.349], ["Al", 0.6977, 0.3948, 0.5922], ["O", 0.1943, 0.9271, 0.6025], ["O", 0.866, 0.9771, 0.7383], ["Mg", 0.653, 0.637, 0.4351], ["Al", 0.2534, 0.0945, 0.7564], ["O", 0.8651, 0.0789, 0.5472], ["O", 0.6382, 0.6502, 0.8977], ["O", 0.4215, 0.791, 0.5481], ["O", 0.079, 0.6669, 0.375], ["O", 0.1427, 0.4477, 0.4053], ["O", 0.6875, 0.4698, 0.3231], ["Mg", 0.0064, 0.9091, 0.4812], ["Al", 0.22, 0.8226, 0.4096], ["Al", 0.8028, 0.6429, 0.6603], ["O", 0.9285, 0.1978, 0.4338], ["O", 0.5503, 0.9637, 0.7538], ["O", 0.696, 0.6823, 0.6934], ["O", 0.6196, 0.1374, 0.3598], ["O", 0.3264, 0.6696, 0.2634], ["O", 0.2825, 0.2194, 0.5917], ["O", 0.7883, 0.9723, 0.3375], ["Al", 0.711, 0.8221, 0.7285], ["O", 0.3714, 0.6463, 0.366], ["O", 0.0195, 0.6404, 0.6027], ["Mg", 0.96, 0.0589, 0.8065], ["O", 0.3487, 0.3998, 0.8854], ["Mg", 0.3279, 0.4824, 0.4315], ["O", 0.0859, 0.9976, 0.7769], ["O", 0.7349, 0.57, 0.5962], ["Mg", 0.6646, 0.4583, 0.7491], ["Al", 0.2729, 0.3389, 0.8235], ["Al", 0.5106, 0.6948, 0.5394], ["Al", 0.1289, 0.3681, 0.6658], ["Mg", 0.5543, 0.6784, 0.6439], ["O", 0.6487, 0.0341, 0.605], ["Al", 0.4898, 0.3246, 0.4141], ["O", 0.1794, 0.8432, 0.2398], ["O", 0.6167, 0.795, 0.4145], ["O", 0.7196, 0.5332, 0.821], ["Al", 0.7582, 0.6779, 0.5391], ["Al", 0.2476, 0.2139, 0.4772], ["O", 0.1314, 0.5204, 0.6595], ["Al", 0.3955, 0.4784, 0.7244], ["Al", 0.0728, 0.2678, 0.3963], ["O", 0.0464, 0.7134, 0.8175], ["O", 0.3114, 0.41, 0.3036], ["O", 0.397, 0.21, 0.462], ["Al", 0.1552, 0.6787, 0.7812], ["Mg", 0.7364, 0.3141, 0.6828], ["Mg", 0.2261, 0.0743, 0.3695], ["O", 0.832, 0.3548, 0.6066], ["Mg", 0.5507, 0.4649, 0.8761], ["O", 0.2659, 0.3605, 0.6865], ["Mg", 0.5427, 0.1728, 0.4918], ["Mg", 0.7464, 0.7189, 0.8359], ["O", 0.1257, 0.9042, 0.4244], ["Mg", 0.0308, 0.4801, 0.5892], ["O", 0.7961, 0.6126, 0.4788], ["Mg", 0.2977, 0.6934, 0.6758], ["Mg", 0.4568, 0.9512, 0.5831], ["Al", 0.071, 0.5488, 0.4259], ["Al", 0.7798, 0.882, 0.3915], ["Al", 0.2565, 0.4347, 0.5597], ["Al", 0.4126, 0.1492, 0.849], ["Mg", 0.4964, 0.7252, 0.305], ["Mg", 0.2642, 0.9305, 0.68], ["O", 0.8365, 0.3552, 0.3446], ["O", 0.5454, 0.1069, 0.8266], ["O", 0.6809, 0.3466, 0.5258], ["Mg", 0.9006, 0.5336, 0.8199], ["Al", 0.4075, 0.9461, 0.7972], ["Mg", 0.0977, 0.8924, 0.8356], ["O", 0.6559, 0.3433, 0.4231], ["Al", 0.4659, 0.986, 0.361], ["O", 0.6027, 0.6398, 0.2974], ["O", 0.0664, 0.9845, 0.3259], ["Al", 0.9977, 0.3208, 0.7822], ["O", 0.1458, 0.0722, 0.5171], ["Mg", 0.4898, 0.4468, 0.3228], ["O", 0.6685, 0.7917, 0.581], ["Mg", 0.9974, 0.8097, 0.3647], ["O", 0.3449, 0.0113, 0.7496], ["Al", 0.2754, 0.0766, 0.5648], ["O", 0.9198, 0.8971, 0.858], ["Al", 0.5769, 0.9769, 0.6812], ["Al", 0.7584, 0.9623, 0.6027], ["O", 0.9164, 0.7039, 0.2952], ["O", 0.2948, 0.9352, 0.3479], ["O", 0.183, 0.6998, 0.4628], ["O", 0.9561, 0.7986, 0.6591], ["O", 0.4108, 0.8856, 0.4194], ["O", 0.7053, 0.1291, 0.4833], ["O", 0.6585, 0.8814, 0.6738], ["O", 0.2695, 0.3673, 0.4988], ["O", 0.9291, 0.8126, 0.5479], ["Mg", 0.4489, 0.6954, 0.7847], ["O", 0.1715, 0.7378, 0.7152], ["O", 0.1899, 0.2133, 0.4118], ["Mg", 0.3863, 0.276, 0.6581], ["O", 0.6071, 0.6394, 0.5067], ["O", 0.4276, 0.6431, 0.7049], ["O", 0.8329, 0.1727, 0.2624], ["O", 0.3301, 0.2204, 0.8069], ["O", 0.4096, 0.8922, 0.6566], ["O", 0.5243, 0.2882, 0.8847], ["Mg", 0.0375, 0.8812, 0.2603], ["Mg", 0.691, 0.0489, 0.3051], ["Al", 0.8675, 0.1086, 0.6993], ["O", 0.8399, 0.1695, 0.7957], ["O", 0.3632, 0.4926, 0.7909], ["O", 0.8647, 0.946, 0.4523], ["O", 0.0, 0.2732, 0.7127], ["Mg", 0.7628, 0.1919, 0.5601], ["O", 0.1758, 0.5292, 0.5398], ["O", 0.4632, 0.2548, 0.3507], ["O", 0.7049, 0.3069, 0.7653], ["Al", 0.0294, 0.7944, 0.5969], ["O", 0.4129, 0.5632, 0.587], ["Mg", 0.0163, 0.5981, 0.6788], ["Mg", 0.0629, 0.1403, 0.5812], ["O", 0.3949, 0.649, 0.4735], ["O", 0.3268, 0.7638, 0.8022], ["Mg", 0.9544, 0.0689, 0.2975], ["Mg", 0.0203, 0.9723, 0.6972], ["Mg", 0.7997, 0.2571, 0.4188], ["O", 0.9176, 0.0518, 0.6417], ["Al", 0.4529, 0.7553, 0.4176], ["Al", 0.2807, 0.6808, 0.511], ["O", 0.8015, 0.7386, 0.3788], ["Mg", 0.3082, 0.8277, 0.2822], ["H", 0.2899, 0.6206, 0.2313], ["H", 0.1541, 0.787, 0.2091], ["H", 0.2405, 0.3212, 0.2949], ["H", 0.8959, 0.9684, 0.2056], ["H", 0.9006, 0.9009, 0.8946], ["H", 0.3142, 0.3479, 0.9172], ["H", 0.8881, 0.3971, 0.9065], ["H", 0.594, 0.6863, 0.9184]]}, "structure_after_r2scan": {"lattice_angstrom": [[11.46, 0.0, 0.0], [-5.73, 9.924, 0.0], [0.0, 0.0, 25.478]], "sites_fractional": [["Mo", 0.1292, 0.6255, 0.0672], ["Se", 0.7943, 0.2917, 0.0024], ["Se", 0.7958, 0.2929, 0.1332], ["Mo", 0.2959, 0.9594, 0.0674], ["Se", 0.9623, 0.6255, 0.0021], ["Se", 0.9627, 0.6253, 0.1328], ["Mo", 0.1269, 0.1247, 0.0678], ["Se", 0.7962, 0.793, 0.0029], ["Se", 0.7944, 0.7903, 0.1321], ["Mo", 0.2947, 0.4591, 0.068], ["Se", 0.9616, 0.1258, 0.0021], ["Se", 0.9624, 0.1287, 0.1328], ["Mo", 0.4633, 0.7925, 0.0675], ["Se", 0.1291, 0.4592, 0.0019], ["Se", 0.1284, 0.4593, 0.1331], ["Mo", 0.4632, 0.2916, 0.0681], ["Se", 0.1287, 0.959, 0.002], ["Se", 0.1291, 0.9598, 0.1324], ["Mo", 0.6278, 0.6244, 0.0674], ["Se", 0.2952, 0.2907, 0.0043], ["Se", 0.2949, 0.2917, 0.1331], ["Mo", 0.7961, 0.9601, 0.0679], ["Se", 0.4609, 0.6249, 0.0028], ["Se", 0.4622, 0.6254, 0.1331], ["Mo", 0.6288, 0.1253, 0.068], ["Se", 0.2965, 0.7929, 0.0021], ["Se", 0.2971, 0.7925, 0.1319], ["Mo", 0.7954, 0.459, 0.0675], ["Se", 0.4627, 0.1256, 0.0024], ["Se", 0.4621, 0.1247, 0.1334], ["Mo", 0.963, 0.7923, 0.0676], ["Se", 0.6283, 0.4583, 0.0024], ["Se", 0.6292, 0.4589, 0.1332], ["Mo", 0.9621, 0.2933, 0.0673], ["Se", 0.6296, 0.9595, 0.0024], ["Se", 0.6292, 0.9589, 0.1334], ["O", 0.7346, 0.1452, 0.6999], ["O", 0.4969, 0.4817, 0.4058], ["O", 0.0422, 0.256, 0.3286], ["Mg", 0.682, 0.3098, 0.8478], ["O", 0.4225, 0.0744, 0.5445], ["O", 0.8572, 0.4128, 0.8775], ["O", 0.8295, 0.529, 0.6968], ["Al", 0.7544, 0.6505, 0.3164], ["O", 0.0569, 0.4853, 0.2832], ["Al", 0.8364, 0.0774, 0.4791], ["Mg", 0.9547, 0.5592, 0.3155], ["O", 0.9191, 0.4491, 0.4533], ["O", 0.2296, 0.098, 0.6897], ["O", 0.105, 0.2688, 0.8146], ["O", 0.5078, 0.4217, 0.715], ["O", 0.2988, 0.9853, 0.8527], ["O", 0.65, 0.7737, 0.7907], ["O", 0.9516, 0.9725, 0.2312], ["Mg", 0.2255, 0.5225, 0.3196], ["O", 0.5866, 0.3004, 0.6392], ["O", 0.1143, 0.3292, 0.5987], ["Al", 0.6832, 0.1434, 0.7735], ["Al", 0.7808, 0.4617, 0.4734], ["O", 0.5065, 0.9139, 0.3083], ["Al", 0.9419, 0.3177, 0.2979], ["O", 0.0515, 0.4995, 0.7836], ["Al", 0.663, 0.3191, 0.349], ["Al", 0.7033, 0.4014, 0.5923], ["O", 0.2002, 0.9361, 0.6033], ["O", 0.8724, 0.9858, 0.7391], ["Mg", 0.659, 0.6433, 0.4352], ["Al", 0.2587, 0.101, 0.7571], ["O", 0.8704, 0.0842, 0.547], ["O", 0.6374, 0.6539, 0.8981], ["O", 0.4263, 0.7959, 0.5488], ["O", 0.0851, 0.672, 0.3746], ["O", 0.1473, 0.4521, 0.4046], ["O", 0.6945, 0.4757, 0.3225], ["Mg", 0.0116, 0.9147, 0.4812], ["Al", 0.2244, 0.8278, 0.4098], ["Al", 0.809, 0.6498, 0.6611], ["O", 0.9323, 0.2021, 0.4329], ["O", 0.5561, 0.9712, 0.7544], ["O", 0.7046, 0.6917, 0.6944], ["O", 0.625, 0.1439, 0.3609], ["O", 0.3345, 0.6769, 0.2636], ["O", 0.2897, 0.2273, 0.5918], ["O", 0.7943, 0.9779, 0.3366], ["Al", 0.7174, 0.8304, 0.7293], ["O", 0.3746, 0.6543, 0.366], ["O", 0.0303, 0.6496, 0.6023], ["Mg", 0.966, 0.0649, 0.8074], ["O", 0.3518, 0.4039, 0.8866], ["Mg", 0.3331, 0.4883, 0.4314], ["O", 0.0916, 0.004, 0.778], ["O", 0.7419, 0.577, 0.5968], ["Mg", 0.6704, 0.4642, 0.7497], ["Al", 0.2792, 0.3451, 0.8239], ["Al", 0.5169, 0.701, 0.5402], ["Al", 0.1343, 0.3737, 0.6662], ["Mg", 0.5612, 0.6839, 0.6445], ["O", 0.6554, 0.0417, 0.6058], ["Al", 0.4954, 0.331, 0.4136], ["O", 0.1806, 0.8393, 0.2396], ["O", 0.6208, 0.801, 0.4131], ["O", 0.7241, 0.5369, 0.8227], ["Al", 0.7645, 0.6839, 0.5393], ["Al", 0.2529, 0.2192, 0.4765], ["O", 0.1368, 0.5259, 0.6599], ["Al", 0.4025, 0.4858, 0.7251], ["Al", 0.0768, 0.2723, 0.3956], ["O", 0.0526, 0.7203, 0.8173], ["O", 0.3161, 0.4161, 0.3037], ["O", 0.4014, 0.2143, 0.4607], ["Al", 0.1618, 0.6845, 0.782], ["Mg", 0.7423, 0.32, 0.6829], ["Mg", 0.2312, 0.0799, 0.3689], ["O", 0.8384, 0.362, 0.6065], ["Mg", 0.5538, 0.4691, 0.8754], ["O", 0.2704, 0.367, 0.6887], ["Mg", 0.5482, 0.1791, 0.4919], ["Mg", 0.7515, 0.7241, 0.837], ["O", 0.1299, 0.9097, 0.4237], ["Mg", 0.0375, 0.4869, 0.589], ["O", 0.8032, 0.6198, 0.4788], ["Mg", 0.3043, 0.6994, 0.6756], ["Mg", 0.4633, 0.9574, 0.5833], ["Al", 0.0768, 0.5541, 0.4258], ["Al", 0.7847, 0.8879, 0.391], ["Al", 0.2629, 0.4384, 0.5598], ["Al", 0.4185, 0.1546, 0.85], ["Mg", 0.5042, 0.7331, 0.3065], ["Mg", 0.2707, 0.9371, 0.6809], ["O", 0.8418, 0.3592, 0.344], ["O", 0.5515, 0.113, 0.8279], ["O", 0.6865, 0.3536, 0.5257], ["Mg", 0.9073, 0.5411, 0.8208], ["Al", 0.4137, 0.9524, 0.7981], ["Mg", 0.1043, 0.8987, 0.8364], ["O", 0.6622, 0.3511, 0.4228], ["Al", 0.4712, 0.9928, 0.3615], ["O", 0.6075, 0.6449, 0.2966], ["O", 0.0741, 0.9912, 0.3236], ["Al", 0.0041, 0.3262, 0.7818], ["O", 0.1526, 0.0782, 0.5168], ["Mg", 0.4948, 0.4517, 0.3221], ["O", 0.6734, 0.798, 0.5819], ["Mg", 0.003, 0.8162, 0.3637], ["O", 0.349, 0.0166, 0.7511], ["Al", 0.2824, 0.0843, 0.5651], ["O", 0.9249, 0.9018, 0.8591], ["Al", 0.5832, 0.9842, 0.6818], ["Al", 0.7638, 0.9684, 0.6027], ["O", 0.9212, 0.7084, 0.2949], ["O", 0.3002, 0.9413, 0.3477], ["O", 0.1881, 0.7048, 0.4629], ["O", 0.9638, 0.8042, 0.6596], ["O", 0.4151, 0.8921, 0.4196], ["O", 0.7102, 0.1344, 0.4834], ["O", 0.6655, 0.8896, 0.6747], ["O", 0.2755, 0.3725, 0.4984], ["O", 0.9349, 0.8193, 0.5484], ["Mg", 0.4562, 0.7032, 0.7855], ["O", 0.1791, 0.7431, 0.7161], ["O", 0.1941, 0.2181, 0.4111], ["Mg", 0.3932, 0.2836, 0.6583], ["O", 0.6145, 0.6482, 0.5068], ["O", 0.4346, 0.6506, 0.7058], ["O", 0.8386, 0.1781, 0.2611], ["O", 0.3367, 0.2269, 0.8077], ["O", 0.4161, 0.8997, 0.6572], ["O", 0.5287, 0.2931, 0.8863], ["Mg", 0.0413, 0.8828, 0.2595], ["Mg", 0.6979, 0.0577, 0.3057], ["Al", 0.8728, 0.1137, 0.6984], ["O", 0.8457, 0.1806, 0.7986], ["O", 0.3731, 0.4999, 0.7921], ["O", 0.8689, 0.9511, 0.452], ["O", 0.0047, 0.2778, 0.713], ["Mg", 0.7689, 0.1982, 0.5603], ["O", 0.1819, 0.5328, 0.5395], ["O", 0.4702, 0.2619, 0.3501], ["O", 0.7081, 0.3125, 0.7657], ["Al", 0.0364, 0.8018, 0.5971], ["O", 0.4188, 0.5681, 0.5873], ["Mg", 0.0239, 0.6072, 0.6785], ["Mg", 0.0683, 0.145, 0.581], ["O", 0.4002, 0.6549, 0.4736], ["O", 0.333, 0.7702, 0.8037], ["Mg", 0.9591, 0.0726, 0.2956], ["Mg", 0.0264, 0.9783, 0.6977], ["Mg", 0.8031, 0.2619, 0.4188], ["O", 0.9232, 0.0564, 0.6415], ["Al", 0.4573, 0.7616, 0.4179], ["Al", 0.2859, 0.6855, 0.5114], ["O", 0.8066, 0.7448, 0.3782], ["Mg", 0.3141, 0.8335, 0.2832], ["H", 0.3004, 0.6299, 0.231], ["H", 0.1451, 0.7651, 0.2152], ["H", 0.2418, 0.3259, 0.2994], ["H", 0.8728, 0.9417, 0.2099], ["H", 0.9061, 0.9069, 0.8958], ["H", 0.3184, 0.3442, 0.9164], ["H", 0.9127, 0.3807, 0.8924], ["H", 0.5836, 0.6875, 0.9134]]}, "definitions": "The barrier for holes is the channel's valence edge less the insulator's, and that for electrons is the insulator's conduction edge less the channel's. By our own rule, the glass's valence edge passes over one filled level for every 20 anions, which in oxides usually puts it 0.2 to 0.7 eV under the highest, and with nitrogen can put it further. Its conduction edge passes over up to as many empty levels that are spread over fewer than ten atoms.", "run_times": ["r²SCAN and HSE06 on the channel in our DFT code, 2 runs (3 to 12 atoms): 10 to 58 s each on 16 vCPUs (AMD EPYC).", "melt, quench and vibrations of the glass with PET-MAD, 6 runs (126 atoms): 1,269 to 2,663 s each on 4 vCPUs (AMD EPYC, Intel Xeon).", "r²SCAN relaxation of the glass in our DFT code, 6 runs (126 atoms): 90 to 244 s each on 16 vCPUs (AMD EPYC, Intel Xeon).", "levels of the glass in our DFT code, once with HSE06 and twice with dielectric-dependent PBE0, 6 runs (126 atoms): 185 to 324 s each on 16 vCPUs (AMD EPYC).", "melt and quench of the film with PET-MAD, 16 runs (165 atoms): 1,434 to 2,857 s each on 4 vCPUs (AMD EPYC, Intel Xeon).", "relaxation of the sheet on the film with PET-MAD and D3, 16 runs (201 atoms): 438 to 733 s each on 4 vCPUs (AMD EPYC, Intel Xeon).", "r²SCAN+rVV10 relaxation of the stack in our DFT code, 16 runs (201 atoms): 74 to 218 s each on 16 vCPUs (AMD EPYC, Intel Xeon)."]}